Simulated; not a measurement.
{"formula": "YAlTeO6", "space_group": "P-31c", "property": "point defect", "of": {"defect": "Mg on Al's site"}, "method": {"name": "HSE06 supercell at one k-point, with the atoms held where r²SCAN left them after a search in PBEsol, and corrected for its size", "program": "VASP 6.6.1, with our DFT code for the band gap and the permittivities, and pydefect 0.10.1 for the correction", "known_error": "Only two deep acceptors' levels were checked, which were 0.06 and 0.13 eV deeper than measured; it binds localised holes less deeply than our study in r²SCAN, by up to 2 eV in the widest gaps."}, "notes": ["Charges from +1 to −1 were calculated, in a supercell of 72 atoms whose images lie 9.8 Å apart. There, at one mean-value k-point, away from Γ, VASP relaxed nine defect structures with PBEsol, and then, with r²SCAN, the best at each charge that the defect held. A relaxation stops, often at its first step in the second functional, once it is predicted to gain under 4 meV more in the first or 8 meV in the second, and that gain is counted. One that runs out of steps may have up to 50 meV left. The size correction (after Kumagai and Oba) uses a static permittivity of 11.0 to 12.0 by axis.", "Only the nearest neighbours are listed, so longer bonds may be left out.", "The remaining notes are on the crystal's structure and ground state.", "The gap in r²SCAN is typically 20 to 30% too narrow, by our tests."], "caution": "Some of these results are doubtful; see the notes after them.", "structure": {"cell": {"a": 5.017, "c": 9.79}, "sites": [["Y", "2b", 0, 0, 0], ["Al", "2c", "1/3", "2/3", 0.25], ["Te", "2d", "2/3", "1/3", 0.25], ["O", "12i", 0.002, 0.3666, 0.1421]], "relaxed_in": "r²SCAN", "starting_structure": "a calculated one from the Alexandria database"}, "values": {"host_band_gap_eV": 5.64, "stable_charges": [0, -1], "further_charges_may_be_stable": true, "transition_levels": [{"charges": "0/-1", "above_valence_band_eV": 0.82, "below_conduction_band_eV": 4.82}]}, "ground_state": {"method": "r²SCAN", "program": "our DFT code", "energy_above_hull_meV_per_atom": 0, "magnetic_order": "none"}, "notes_on_the_results": {"notes": ["VASP then ran HSE06 on two of the defect's structures and on the perfect cell, with the atoms held. Those are the states that were stable in r²SCAN or might become so, and the hybrid hasn't tested any other charge. The valence-band top is the perfect cell's highest level, moved by r²SCAN's step from its k-point to the true top, and the gap of 5.6 eV is HSE06's by our DFT code. These values leave out spin–orbit coupling, which hardly changes the ground state's gap.", "As the Fermi level rises through the gap, the defect's charge goes from 0 to −1. (0/−1) lies 0.82 eV above the valence-band top and 4.82 eV below the conduction-band bottom. No positive state was found to be stable in the gap (but no starting structure put a second hole into the first one's distortion).", "Counting from the valence-band top, the study from r²SCAN's energies, in the same gap, has (0/−1) at 1.39 eV. That study's energy at a charge of 0 isn't plain r²SCAN's, whose self-interaction tends to spread a carrier. The trapped hole's energy is taken from its orbital, as calculated in the same structure without that carrier.", "At a charge of −1, it has 6 O at 2.03 Å, where Al had 6 O at 1.91 Å. At a charge of 0, with one unpaired electron and 75% of the atoms' spin on one O, it has 6 O at 1.98 to 2.09 Å, where Al had 6 O at 1.91 Å.", "At a charge of 0, HSE06 leaves a force of 0.7 eV/Å, net of any in the perfect cell, on an atom, so that state might gain up to some tenths of an eV by relaxing. With self-interaction taken out, the study in r²SCAN traps a hole 1.39 eV from the valence-band top, at a charge of 0. Methods can differ by half an eV or more on such a carrier, even on one structure.", "HSE06 often makes so wide a gap too narrow, by a few tenths of an eV or, in the widest, by over 2 eV, so levels may lie further from one edge or both than is given, and one just inside the true gap may be missed."]}, "run_times": {"this_property": ["Our DFT code, r²SCAN single point (18 atoms, 48 k-points): 6 s on 4 vCPUs (Intel Xeon 6975P-C).", "Our DFT code, HSE06 single point with band energies (18 atoms, 32 k-points, bands at 1 k-point): 27 s on 16 vCPUs (AMD EPYC).", "Our DFT code, r²SCAN single point with band energies (18 atoms, 108 k-points, bands at 4 k-points): 12 s on 4 vCPUs (Intel Xeon 6975P-C).", "Our DFT code, r²SCAN DFPT Γ-point phonons, permittivity and Born charges with their ground state (18 atoms, 48 k-points, further k-points of its own for the field's response): 51 s on 4 vCPUs (AMD EPYC 9R45).", "pydefect, finite-size charge corrections, 13 runs: 2 to 4 s each on 4 vCPUs, summing to 32 s.", "Its runs, timed or not, include those on the perfect crystal, and the semilocal search for the defect's structures."]}}